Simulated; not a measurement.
{"property": "binding energies and charge levels of a defect pair", "host": "wurtzite GaN", "formula": "GaN", "space_group": "P6_3mc", "defect": "Ca on a site of Ga next to Ge on a site of Ga", "symbol": "Ca_Ga–Ge_Ga", "method": "The defects' values and the gaps are calculated by DFT, and not measured. The main ones are the hybrid HSE06's, with r²SCAN's beside them where those were obtained. The program is the DFT code, a plane-wave PAW code, at 420 eV, with one mean-value k-point in each supercell. In every functional the cell is held at r²SCAN's lattice, and the host's sites and the distances between them are r²SCAN's. At each charge r²SCAN relaxed many starts in the small cell (sites, bonds made or broken, spins and random moves), and the best of those in the main cell. HSE06 then relaxed the best few at the charges that might be stable, with further starts where a carrier might settle on one atom. Charged cells have Kumagai and Oba's correction (Phys. Rev. B 89, 195205), by our own code, with the static permittivity. Band edges are the perfect crystal's in the same functional, a hybrid's from a coarse mesh plus r²SCAN's change to a fine one, and they aren't shifted to the measured gap. As a check of the size, r²SCAN's lowest structures were relaxed again in the large cell. There is no spin–orbit coupling, dispersion term or vibrational energy. Each run's spin is collinear and fixed. Open shells with no net spin were tried only on dangling bonds in a covalent crystal, or where some moments had turned over by themselves. Holes on separate anions were mostly tried only with parallel spins, so their net spin is undecided.", "known_error": "Against 60 measured levels of pairs, most of them in Si and none a deep one in an oxide, this method's HSE06 missed by 0.09 eV on average and by at most 0.42, so close levels or spins may be in the wrong order, and 14 of the 60 came out metastable or at or beyond a band's edge. Against 18 measured binding energies HSE06 missed by 0.21 eV on average and by at most 0.74, nearly always binding too strongly. Other functionals' values weren't checked against measurements. Levels in wide-gap oxides and nitrides are probably less sure, since they move with the share of exact exchange. The large cell moved about 95% of r²SCAN's levels and bindings by 0.09 eV or less, though it tends to move a layered host's further. Searching 61 defects again, with three times the random moves, found a lower state in HSE06 for 5 of them, by 0.2 to 0.5 eV, and at 7 of 183 stable charges.", "definitions": "The two parts are nearest neighbours of their kinds of site, and an interstitial lies beside its partner or on an atom beside it. A binding energy is the separate parts' energy less the pair's, so it's positive where they attract. At a fixed charge the parts share it in the cheapest way that their counted states allow, which may leave a hole (h⁺) or an electron (e⁻) to the crystal. At a given Fermi level each has its own stable charge, and electrons come and go at that level. A neutral defect is the lowest of its neutral state and its charged ones with their carriers given to the crystal, at the band's edge or self-trapped. Each charge has the lowest sites, shape and spin that were found for it, so a level may join states on unlike sites. Levels are thermodynamic. Stable charges, structures and unlabelled values are HSE06's. A level at or just beyond an edge is of a localised state, and may lie inside the real gap, above all where HSE06's is too narrow. Another functional's values are for the same charges, from its own valence band, and may lie outside its own gap. They're left out where no such state was obtained in it, or its lowest isn't counted. A state isn't counted if a carrier has over 30% of its weight spread on the far half of the atoms, so shallow, hydrogen-like levels are missing, and such a donor or acceptor shows as charged across the gap. Nor is one in which the host breaks down at an extreme charge, by joining its anions with more holes than the parts bring or by further atoms leaving their sites, though most that have a milder charge's shape do count, as do most pairs with v_O at +2. Such states weren't searched in full. A state's energy is its cell's less the perfect cell's, with its electrons exchanged at the valence band's top and no reservoir for its atoms. Its nearest atoms are in Å from its middle. An atom's moment is the spin in its share of the cell, which can be a neighbour's dangling bond's. A small v is a vacancy.", "notes_with_values_in_HSE06_unless_they_name_another_method": [], "band_gap_eV": {"HSE06": 3.2, "r2SCAN": 2.35}, "binding_energies": {"at_fixed_charge": [{"reaction": "Ca_Ga(0) + Ge_Ga(+1) → Ca_Ga–Ge_Ga(+1)", "binding_eV": {"HSE06": 0.23, "r2SCAN": 0.24, "r2SCAN_in_the_large_cell": 0.26}}, {"reaction": "Ca_Ga(-1) + Ge_Ga(+1) → Ca_Ga–Ge_Ga(0)", "binding_eV": {"HSE06": 0.55, "r2SCAN": 0.54, "r2SCAN_in_the_large_cell": 0.53}}], "by_fermi_level_in_HSE06": [{"fermi_level": "the valence band's top", "reaction": "Ca_Ga(+1) + Ge_Ga(+1) + e⁻ → Ca_Ga–Ge_Ga(+1)", "binding_eV": {"HSE06": 0.2}}, {"fermi_level": "mid-gap", "reaction": "Ca_Ga(-1) + Ge_Ga(+1) → Ca_Ga–Ge_Ga(0)", "binding_eV": {"HSE06": 0.55}}, {"fermi_level": "the conduction band's bottom", "reaction": "Ca_Ga(-1) + Ge_Ga(+1) → Ca_Ga–Ge_Ga(0)", "binding_eV": {"HSE06": 0.55}}], "between_neutral_defects_in_HSE06": {"binding_eV": {"HSE06": 3.26}, "with_their_carriers_in_the_crystal": ["Ge_Ga(+1)"]}, "further_apart_in_r2SCAN": {"charge": 0, "about": "Some pairings beyond nearest neighbours, on the nearest pair's kinds of site, each relaxed once at its spin, with no search. A negative energy means that it's bound more strongly.", "pairings": [{"sites_apart_Å": 4.5, "energy_above_the_nearest_pair_eV": {"r2SCAN": 0.22}}, {"sites_apart_Å": 4.5, "energy_above_the_nearest_pair_eV": {"r2SCAN": 0.23}}]}}, "stable_charges_in_HSE06": [1, 0], "charge_transition_levels": [{"transition": "(+1/0)", "above_valence_band_eV": {"HSE06": 0.17, "r2SCAN": -0.14, "r2SCAN_in_the_large_cell": -0.11}, "below_conduction_band_in_HSE06_eV": 3.03}], "parts_alone": {"Ca_Ga": {"stable_charges_in_HSE06": [1, 0, -1], "charge_transition_levels": [{"transition": "(+1/0)", "above_valence_band_eV": {"HSE06": 0.03}, "below_conduction_band_in_HSE06_eV": 3.17}, {"transition": "(0/-1)", "above_valence_band_eV": {"HSE06": 0.49, "r2SCAN": 0.16, "r2SCAN_in_the_large_cell": 0.16}, "below_conduction_band_in_HSE06_eV": 2.71}]}, "Ge_Ga": {"stable_charges_in_HSE06": [1], "charge_transition_levels": []}}, "states": [{"method": "HSE06", "charge": 1, "stable_for_fermi_levels_eV": [0.0, 0.17], "net_spin_μB": 1, "structure": "One Ca lies on a 4-fold site of Ga, with 4 N at 2.19 to 2.27 Å. One Ge lies on a 4-fold site of Ga, with 4 N at 1.83 to 1.89 Å. Those two atoms are 3.34 Å apart. Its largest moments, in μB, are 0.76 on N.", "energy_eV": {"HSE06": 1454.548}, "of_which_Kumagai_Oba_correction_eV": 0.197, "nearest_atoms": ["Ca -0.04 -0.96 -1.37", "Ge 0.04 0.96 1.37", "N 0.03 -0.81 0.90", "N 1.57 1.84 0.73", "N -1.49 1.85 0.73", "N 0.04 0.98 3.26", "N 1.84 -1.92 -1.97", "N 0.04 1.16 -1.96", "N -1.92 -2.00 -2.03"], "next_state_found": {"method": "HSE06", "higher_by_eV": {"HSE06": 0.07}, "net_spin_μB": 1, "structure": "One Ca lies on a 4-fold site of Ga, with 4 N at 2.20 to 2.26 Å. One Ge lies on a 4-fold site of Ga, with 4 N at 1.83 to 1.91 Å. Those two atoms are 3.20 Å apart. Its largest moments, in μB, are 0.76 on N."}}, {"method": "HSE06", "charge": 0, "stable_for_fermi_levels_eV": [0.17, 3.2], "net_spin_μB": 0, "structure": "One Ge lies on a 4-fold site of Ga, with 4 N at 1.82 to 1.90 Å. One Ca lies on a 4-fold site of Ga, with 4 N at 2.21 to 2.25 Å. Those two atoms are 3.21 Å apart.", "energy_eV": {"HSE06": 1454.717}, "of_which_Kumagai_Oba_correction_eV": 0, "nearest_atoms": ["Ge -0.82 -0.47 -1.30", "Ca 0.82 0.47 1.30", "N -1.01 -0.58 0.52", "N -2.33 0.45 -1.92", "N -0.77 -2.24 -1.92", "N 0.76 0.44 -1.84", "N 0.83 2.57 0.60", "N 2.64 -0.57 0.60", "N 0.83 0.48 3.52"], "next_state_found": {"method": "HSE06", "higher_by_eV": {"HSE06": 0.03}, "net_spin_μB": 0, "structure": "One Ca lies on a 4-fold site of Ga, with 4 N at 2.21 to 2.27 Å. One Ge lies on a 4-fold site of Ga, with 4 N at 1.83 to 1.89 Å. Those two atoms are 3.29 Å apart."}}], "search": {"charges_tried": [-2, -1, 0, 1, 2], "r2SCAN_relaxations_in_the_small_cell": 314, "r2SCAN_relaxations_in_the_main_cell": 13, "HSE06_relaxations": 6}, "host_crystal": {"lattice": "relaxed in r²SCAN", "primitive_cell_Å": ["3.1830 0.0000 0.0000", "-1.5915 2.7566 0.0000", "0.0000 0.0000 5.1833"], "atoms_Å": ["Ga 0.0000 1.8377 0.0001", "Ga 1.5915 0.9189 2.5917", "N 0.0000 1.8377 1.9530", "N 1.5915 0.9189 4.5447"], "static_permittivity_in_r2SCAN_xx_yy_zz": [9.6, 9.6, 10.6], "supercells": {"small": {"atoms": 72, "nearest_image_Å": 9.9}, "main": {"atoms": 156, "nearest_image_Å": 12.6, "matrix": [[3, -1, 1], [-2, -3, 2], [1, -2, -2]], "k_point": [0.23, 0.27, 0.25]}, "large": {"atoms": 312, "nearest_image_Å": 16.4}}}, "run_times": ["search of many r²SCAN relaxations, four at a time, in the small cell, 9 runs (72 atoms): 438 to 1,640 s each on 16 vCPUs (AMD EPYC).", "r²SCAN relaxation, in the main cell, 18 runs: 49 to 230 s each on 8 vCPUs (AMD EPYC).", "HSE06 band edges, in the primitive cell (4 atoms): 11 s on 32 vCPUs (AMD EPYC).", "r²SCAN band edges, in the primitive cell, 2 runs (4 atoms): 6 to 9 s each on 32 vCPUs (AMD EPYC).", "HSE06 relaxation, in the main cell, 7 runs: 6 to 19 s each on one H100.", "r²SCAN relaxation, in the large cell: 58 s on 32 vCPUs (AMD EPYC).", "r²SCAN relaxation, in the large cell, 2 runs: 6 to 11 s each on one H100."]}